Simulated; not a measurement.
{"formula": "Cu6CrO8", "space_group": "Pm-3", "property": "phonon spectrum", "method": {"name": "harmonic phonons by finite displacements in r²SCAN+U", "program": "The DFT code for the forces and phonopy 4.13 for the interpolation, with our own scripts for the force constants and sums", "known_error": "In our tests of r²SCAN on magnetic insulators, mostly with a U, the highest optical frequency at Γ, without any longitudinal shift, was typically 1% from the measured one and at worst 35% (17 crystals), and the entropy, which lacks the spins' part, up to 22% too low (4)."}, "notes": ["The force constants are from frozen waves at 4 distinct wavevectors, on a superlattice that is at least 10 Å across.", "Its magnetic state has less symmetry than its space group, as has any distortion that comes with it, which can split modes, and where it makes two kinds of one named point, the softer is listed.", "The LO–TO splitting is from Born charges and ε∞ found by perturbation theory with PBEsol+U, on the crystal as relaxed in PBEsol+U, with a U of 2.8 eV on Cr and 7 eV on Cu, so the longitudinal modes and the highest frequency are less sure than the rest.", "The optical frequencies at Γ are without the shift of the longitudinal modes.", "The sums over the modes are given whether or not the crystal survives to each temperature, and leave out anharmonicity, thermal expansion and the spins' part.", "An instability between the calculated wavevectors could be missed, as could a weak one to a uniform strain.", "The Debye temperature is that of a Debye spectrum with the same mean frequency, and can lie far from the usual one, which rests on the sound waves.", "The dispersion's lines are in the reciprocal axes of the conventional cell, and run from Γ up to the wave that doubles the primitive cell. A point with * is interpolated, which is least sure for the lowest branches, and can make a real mode imaginary. At ζ = 0 the longitudinal modes have their shift for that direction. The moments make some equivalent directions unlike. Each line is only one of those, and its indices don't say which.", "The remaining notes are on the crystal's structure and ground state.", "r²SCAN binds monovalent Cu in oxides too weakly against divalent Cu and the metal, by about 0.1 eV for each Cu atom in our test against measurement. So it makes Cu₂O unstable against CuO and Cu, though the real one is stable.", "r²SCAN+U can choose the wrong magnetic order, or give one to a crystal that really has none."], "caution": "The crystal's structure or ground state is in some doubt; see the notes after the results.", "structure": {"cell": {"a": 5.391}, "sites": [["Cu", "6f", 0.2523, 0, 0.5], ["Cr", "1a", 0, 0, 0], ["O", "8i", 0.2269, 0.2269, 0.2269]], "relaxed_in": "r²SCAN+U (U = 1 eV on Cr)", "starting_structure": "a calculated one from the Alexandria database"}, "values": {"has_imaginary_modes": false, "highest_frequency_cm-1": 648, "optical_frequencies_at_gamma_cm-1": [120, 120, 132, 148, 161, 161, 162, 173, 197, 197, 206, 209, 209, 213, 213, 226, 332, 332, 341, 341, 341, 359, 369, 369, 393, 393, 401, 463, 465, 465, 483, 579, 579, 585, 587, 587, 593, 608, 609, 609, 625, 625], "highest_longitudinal_frequency_at_gamma_cm-1": 626, "frequencies_at_zone_boundary_cm-1": {"X": [39, 69, 92, 110, 132, 150, 159, 166, 167, 177, 178, 190, 198, 204, 215, 223, 233, 259, 269, 296, 303, 308, 333, 343, 357, 371, 373, 403, 428, 437, 456, 471, 473, 514, 532, 543, 570, 573, 582, 586, 602, 610, 617, 623, 648], "M": [82, 106, 116, 120, 129, 148, 166, 169, 175, 184, 185, 187, 222, 227, 228, 230, 257, 272, 275, 285, 292, 294, 310, 351, 359, 365, 384, 395, 432, 447, 462, 487, 503, 513, 524, 528, 540, 548, 568, 579, 593, 609, 616, 629, 639], "R": [124, 124, 149, 149, 149, 158, 161, 161, 195, 195, 200, 210, 210, 217, 222, 222, 242, 284, 284, 290, 314, 316, 316, 334, 351, 351, 354, 379, 456, 490, 503, 503, 508, 508, 518, 524, 528, 528, 532, 532, 603, 610, 610, 627, 627]}, "dispersion_cm-1": {"(ζ, 0, 0)": {"ζ = 0": [0, 0, 0, 120, 120, 132, 148, 161, 161, 162, 173, 197, 197, 206, 209, 210, 213, 217, 229, 332, 333, 341, 341, 341, 359, 369, 381, 393, 393, 417, 463, 465, 465, 483, 579, 583, 587, 587, 593, 601, 609, 609, 616, 626, 626], "ζ = 1/4*": [25, 33, 104, 121, 124, 132, 153, 165, 169, 174, 177, 178, 192, 195, 204, 215, 223, 232, 266, 314, 321, 323, 332, 351, 361, 366, 378, 398, 416, 421, 460, 465, 478, 481, 565, 570, 576, 584, 587, 588, 604, 609, 614, 624, 642], "ζ = 1/2": [39, 69, 92, 110, 132, 150, 159, 166, 167, 177, 178, 190, 198, 204, 215, 223, 233, 259, 269, 296, 303, 308, 333, 343, 357, 371, 373, 403, 428, 437, 456, 471, 473, 514, 532, 543, 570, 573, 582, 586, 602, 610, 617, 623, 648]}, "(ζ, ζ, 0)": {"ζ = 0": [0, 0, 0, 120, 120, 132, 149, 161, 161, 162, 173, 197, 197, 206, 209, 210, 213, 215, 230, 332, 333, 341, 341, 341, 359, 369, 374, 393, 393, 424, 463, 465, 465, 483, 579, 581, 587, 587, 592, 599, 609, 609, 617, 626, 626], "ζ = 1/4*": [40, 92, 115, 125, 136, 145, 151, 157, 166, 171, 184, 186, 190, 200, 203, 219, 227, 260, 264, 304, 316, 320, 332, 348, 363, 365, 367, 410, 419, 427, 460, 473, 478, 484, 561, 563, 565, 571, 578, 588, 602, 609, 612, 631, 636], "ζ = 1/2": [82, 106, 116, 120, 129, 148, 166, 169, 175, 184, 185, 187, 222, 227, 228, 230, 257, 272, 275, 285, 292, 294, 310, 351, 359, 365, 384, 395, 432, 447, 462, 487, 503, 513, 524, 528, 540, 548, 568, 579, 593, 609, 616, 629, 639]}, "(ζ, ζ, ζ)": {"ζ = 0": [0, 0, 0, 120, 120, 132, 149, 161, 161, 162, 173, 197, 197, 206, 209, 209, 213, 213, 231, 332, 332, 341, 341, 341, 359, 369, 369, 393, 393, 429, 463, 465, 465, 483, 579, 579, 587, 587, 592, 598, 609, 609, 618, 626, 626], "ζ = 1/4*": [95, 96, 135, 135, 142, 148, 157, 158, 165, 176, 176, 182, 193, 193, 209, 230, 243, 244, 283, 304, 310, 316, 336, 337, 357, 360, 366, 417, 431, 433, 467, 472, 483, 484, 560, 560, 560, 566, 568, 571, 607, 607, 607, 632, 633], "ζ = 1/2": [124, 124, 149, 149, 149, 158, 161, 161, 195, 195, 200, 210, 210, 217, 222, 222, 242, 284, 284, 290, 314, 316, 316, 334, 351, 351, 354, 379, 456, 490, 503, 503, 508, 508, 518, 524, 528, 528, 532, 532, 603, 610, 610, 627, 627]}}, "density_of_states": {"bin_width_cm-1": 40, "percent_of_modes": [0, 2, 4, 9, 14, 8, 5, 7, 7, 5, 4, 7, 4, 6, 8, 10, 1]}, "mean_frequency_cm-1": 348, "mean_frequency_by_element_cm-1": {"Cu": 226, "Cr": 250, "O": 452}, "debye_temperature_of_the_mean_frequency_K": 668, "widest_gap_cm-1": 0, "zero_point_energy_meV_per_atom": 64.8, "vibrational_free_energy_meV_per_atom": {"50 K": 65, "100 K": 63, "200 K": 55, "298 K": 39, "600 K": -46, "1000 K": -214}, "vibrational_entropy_J_per_K_mol_atoms": {"50 K": 0.9, "100 K": 4.1, "200 K": 12.0, "298 K": 18.9, "600 K": 34.1, "1000 K": 46.3}, "isochoric_heat_capacity_J_per_K_mol_atoms": {"50 K": 2.3, "100 K": 7.5, "200 K": 15.3, "298 K": 19.3, "600 K": 23.3, "1000 K": 24.3}, "isochoric_specific_heat_at_298_K_J_per_g_K": 0.517, "mean_on_site_force_constant_N_per_m": {"Cu": 245, "Cr": 211, "O": 213}, "rms_displacement_along_one_axis_at_298_K_Å": {"Cu": 0.073, "Cr": 0.069, "O": 0.081}, "rms_displacement_along_one_axis_at_0_K_Å": {"Cu": 0.039, "Cr": 0.039, "O": 0.054}}, "ground_state": {"method": "r²SCAN+U", "program": "dft", "energy_above_hull_meV_per_atom": 141, "magnetic_order": "antiferromagnetic"}, "notes_on_the_results": {"notes": ["The zone's boundary is listed only where a wave doubles the cell. The softest mode there has 59% of its kinetic energy on Cu, 28% on O and 13% on Cr, and moves the atoms mostly across the wavevector.", "The spectrum has no gap wider than 6 cm⁻¹.", "The forces are those of its calculated antiferromagnetic order at 0 K.", "The remaining notes are on the crystal's structure and ground state.", "In its magnetic order, a distortion strains the crystal by up to 2.5% and shifts atoms by up to 0.09 Å, which is averaged out in the structure that is given.", "The crystal has moments on Cu, which has no U, and in our tests on such compounds so narrow a gap in r²SCAN+U was typically a seventh of HSE06's."]}, "run_times": {"this_property": ["r²SCAN+U single point, 140 runs (spin-polarised): from 57 s (30 atoms, 6×6×6 k-mesh) to 5.3 min (60 atoms, 108 k-points) on 16 vCPUs (AMD EPYC), summing to 8.3 h.", "PBEsol+U single point, 2 runs (30 atoms, 3×3×3 k-mesh, spin-polarised): 19 to 32 s each on 4 vCPUs (AMD EPYC).", "PBEsol+U single point, 2 runs (30 atoms, spin-polarised): 36 s (128 k-points) and 41 s (5×5×5 k-mesh) on 16 vCPUs (AMD EPYC).", "PBEsol+U search for the lowest filling of the orbitals (30 atoms, 2×2×2 k-mesh, spin-polarised, light settings): 27 s on 4 vCPUs (AMD EPYC).", "PBEsol+U relaxation (30 atoms, 4×4×4 k-mesh, spin-polarised, 6 steps): 36 s on 16 vCPUs (AMD EPYC).", "PBEsol+U single point with band energies, 3 runs (30 atoms, 5×5×5 k-mesh, spin-polarised): from 35 s (bands at 15 k-points) to 75 s (bands at 81 k-points) on 16 vCPUs (AMD EPYC), summing to 2.8 min.", "PBEsol+U DFPT permittivity and Born charges with their ground state (30 atoms, 4×4×4 k-mesh, further k-points of its own for the field's response, spin-polarised): 3.7 min on 16 vCPUs (AMD EPYC).", "phonopy, phonon spectrum and thermal properties from given force constants (15 atoms): 3 s on 4 vCPUs (AMD EPYC).", "phonopy, phonon density of states from given force constants (15 atoms): 2 s on 4 vCPUs (AMD EPYC).", "phonopy, phonon dispersion from given force constants (15 atoms): 2 s on 4 vCPUs (AMD EPYC).", "Together these used 135 vCPU-hours."]}}